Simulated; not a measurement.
{"formula": "In6AsO12", "space_group": "R-3", "property": "Bader charges", "method": {"name": "r²SCAN, with Bader's analysis of the density", "program": "our DFT code", "known_error": "In our tests on over 100 crystals, our DFT code's and VASP's mean charges of an element differed by 0.01 e in the median, and by about 0.3 e at most, in perchlorates, where our DFT code's match a calculation with all the electrons."}, "notes": ["Sites are numbered by element in the order of the structure's list, and are given only where an element's atoms differ by 0.05 e or more.", "A Bader charge is not an oxidation state: in a salt it's usually smaller, and in an alloy it also counts how the atoms share the space.", "Our own script averages the atoms' charges, and gives any maximum of the density on a bond between two like atoms of a non-metal or metalloid to those atoms.", "Electrons between the atoms, as in an electride, count as an atom's unless the density has a maximum there.", "The remaining notes are on the crystal's structure and ground state.", "r²SCAN can give a metal moments that are too large, or that the real one lacks, and can choose the wrong order."], "caution": "The crystal's structure or ground state is in some doubt; see the notes after the results.", "values": {"mean_charges_e": {"In": 2.0, "As": 2.86, "O": -1.24}, "charges_of_unlike_sites_e": {"O1": -1.27, "O2": -1.21}, "mean_basin_volumes_Å3": {"In": 11.7, "As": 6.0, "O": 12.6}}, "structure": {"cell": {"a": 9.364, "c": 8.964}, "sites": [["In", "18f", 0.0423, 0.2552, 0.6486], ["As", "3a", 0, 0, 0], ["O", "18f", 0.0256, 0.2237, 0.399], ["O", "18f", 0.0357, 0.181, 0.8887]], "relaxed_in": "r²SCAN", "starting_structure": "a calculated one from the Alexandria database"}, "ground_state": {"method": "r²SCAN", "program": "our DFT code", "energy_above_hull_meV_per_atom": 85, "magnetic_order": "ferromagnetic", "kind_of_order_is_decided_in_this_method": false}, "notes_on_the_results": {"notes": ["The remaining notes are on the crystal's structure and ground state.", "The magnetic order is undecided, since a rougher run with opposed spins, which are slight within the atomic spheres, ended near or below parallel spins and wasn't followed up.", "The ground state's Fermi level lies about 0.1 eV below a gap of about 1.9 eV, with 1 hole between them for every 19 atoms. The crystal's carriers and moments are those of holes in its anions' p bands. A functional without exact exchange spreads such holes too far, and so can a hybrid on the same symmetric structure. A real crystal would probably trap them, on single anions or in bonds between two, and not be a magnetic metal."]}, "run_times": {"this_property": ["Our DFT code, r²SCAN single point with Bader charges (19 atoms, 432 k-points, spin-polarised): 45 s on 16 vCPUs (AMD EPYC)."]}}